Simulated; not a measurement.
{"material": "amorphous Ti₀.₉Sn₀.₁O₂ on 3C-SiC", "family": "amorphous insulators on silicon, germanium and other cubic channels", "design": {"channel": "3C-SiC", "host": "Ti", "guest": "Sn", "share": 0.1, "nitrogen": 0}, "what": "one periodic stack of amorphous Ti₀.₉Sn₀.₁O₂ and 3C-SiC(001), with two interfaces", "formula": "Sn3Ti25C60O76Si70", "method": "A stack is periodic, with two abrupt interfaces on 3C-SiC(001), and has no native oxide, interlayer, hydrogen or fixed charge. Both of the channel's faces end in Si. The insulator has just enough extra anions to take the electrons of the faces' cut bonds. The insulator was melted and quenched between the faces by the learned potential PET-MAD, with every mass set to 25 u, under restraints that keep the channel whole, its back bonds free of anions, the anions apart and the film unpolarised. Then r²SCAN relaxed it for up to about eight steps at one k-point, with the channel's inner planes held, and lined up the two sides by the potentials at their atoms. The insulator's edges are medians over 6 cells of the glass alone, which PET-MAD quenched and r²SCAN relaxed. They are from PBE0 with 1/ε∞ of exact exchange, in one snapshot of PET-MAD's zero-point and 300 K vibrations. The channel's edges are HSE06's at r²SCAN's lattice, with the valence edge raised as spin–orbit coupling raises r²SCAN's. The code is our DFT code, but for the channel's lattice and spin–orbit shift and the glass's ε∞, which are VASP's.", "check_against_measurements": {"summary": "This method failed its check, against internal photoemission from one group on 12 channels and photoemission from seven groups on silicon. Between channels, a change in the insulator's conduction edge over the channel's valence edge was 0.68 eV off (root mean square), where 0.5 was allowed and predicting no change gives 0.70. A change of insulator was 0.69 eV off for electrons, against 0.64, and 0.87 for holes, against 0.92. Without silica, both were about twice as far off as predicting no change. Against internal photoemission, the conduction edges of insulators other than silica lay 0.5 eV too low on silicon, on average, and 0.5 eV too high on germanium. Barriers for holes were 0.7 eV too high on average, and Al₂O₃'s and HfO₂'s on silicon 0.9 to 2.3 eV too high. Nine of the alloy channels weren't compared, SiGe among them. The channel's gap, which the barrier for electrons subtracts, is unchecked, as are the density, the permittivity and the bonds.", "properties": {}}, "caveats": ["The potential feels no long-range field, and it sets where the ions near the interface end up, and so the interface's dipole. Melting eight pairs again in r²SCAN moved their mean barriers by up to 0.7 eV, and the standard errors leave that out.", "A stack has a gap if r²SCAN gives it over 0.3 eV at its one k-point. The others are averaged in, and the mean is unsound if they are the majority.", "By our own rule, a cell is partly crystallised if its cations' strongest Bragg peak is over half a perfect crystal's. Glassy ones have 0.15 to 0.4 of it, and some lie between.", "The hybrid's gaps of these glasses can miss those of real films by about 2 eV either way. Silica's is 9.9 eV against a measured 8.9 (Afanas'ev and Stesmans, 2000)."], "this_stack": {"electron_barrier_ev": 1.637, "hole_barrier_ev": 0.832, "r2scan_gap_at_one_k_point_ev": 0.297}, "mean_of_all_stacks": {"electron_barrier_ev": 0.736, "hole_barrier_ev": 1.734, "percent_with_a_gap": 60.0}, "partly_crystallised": false, "strongest_bragg_peak_of_the_cations": 0.285, "mean_atom_of_the_channel_faces": {"bonds_to_insulator_anions": 2.1, "bonds_to_insulator_cations": 0.0, "bonds_along_the_face": 0.1, "share_with_under_four_bonds": 0.0}, "largest_force_left_ev_angstrom": 0.076, "quench_ps": 14.4, "structure_from_learned_potential": {"lattice_angstrom": [[8.708, 4.354, 0.0], [-4.354, 8.708, 0.0], [0.0, 0.0, 30.259]], "sites_fractional": [["Si", 0.9611, 0.9922, 0.4341], ["Si", 0.334, 0.1087, 0.4352], ["Si", 0.1982, 0.4174, 0.4375], ["Si", 0.5041, 0.4996, 0.4293], ["Si", 0.3943, 0.8007, 0.4301], ["Si", 0.6809, 0.8931, 0.4277], ["Si", 0.6158, 0.2042, 0.4273], ["Si", 0.901, 0.2955, 0.4296], ["Si", 0.7952, 0.5999, 0.4305], ["Si", 0.1027, 0.6774, 0.4399], ["C", 0.2533, 0.2515, 0.4002], ["C", 0.3511, 0.9551, 0.3962], ["C", 0.4479, 0.6501, 0.3948], ["C", 0.5557, 0.352, 0.3934], ["C", 0.6486, 0.0486, 0.3927], ["C", 0.7433, 0.7464, 0.3938], ["C", 0.8512, 0.4497, 0.3954], ["C", 0.9452, 0.1442, 0.3946], ["C", 0.046, 0.8479, 0.401], ["C", 0.1499, 0.55, 0.3946], ["Si", 0.1029, 0.1977, 0.3623], ["Si", 0.1951, 0.9018, 0.3628], ["Si", 0.2975, 0.5997, 0.3598], ["Si", 0.3992, 0.3008, 0.3609], ["Si", 0.4976, 0.0006, 0.3587], ["Si", 0.5965, 0.6983, 0.3588], ["Si", 0.7033, 0.4014, 0.3588], ["Si", 0.7995, 0.0982, 0.3583], ["Si", 0.9003, 0.7986, 0.3613], ["Si", 0.0017, 0.5003, 0.3601], ["C", 0.15, 0.05, 0.3238], ["C", 0.45, 0.15, 0.3238], ["C", 0.35, 0.45, 0.3238], ["C", 0.65, 0.55, 0.3238], ["C", 0.55, 0.85, 0.3238], ["C", 0.85, 0.95, 0.3238], ["C", 0.75, 0.25, 0.3238], ["C", 0.05, 0.35, 0.3238], ["C", 0.95, 0.65, 0.3238], ["C", 0.25, 0.75, 0.3238], ["Si", 0.0, 0.0, 0.2878], ["Si", 0.3, 0.1, 0.2878], ["Si", 0.2, 0.4, 0.2878], ["Si", 0.5, 0.5, 0.2878], ["Si", 0.4, 0.8, 0.2878], ["Si", 0.7, 0.9, 0.2878], ["Si", 0.6, 0.2, 0.2878], ["Si", 0.9, 0.3, 0.2878], ["Si", 0.8, 0.6, 0.2878], ["Si", 0.1, 0.7, 0.2878], ["C", 0.25, 0.25, 0.2518], ["C", 0.35, 0.95, 0.2518], ["C", 0.45, 0.65, 0.2518], ["C", 0.55, 0.35, 0.2518], ["C", 0.65, 0.05, 0.2518], ["C", 0.75, 0.75, 0.2518], ["C", 0.85, 0.45, 0.2518], ["C", 0.95, 0.15, 0.2518], ["C", 0.05, 0.85, 0.2518], ["C", 0.15, 0.55, 0.2518], ["Si", 0.1, 0.2, 0.2158], ["Si", 0.2, 0.9, 0.2158], ["Si", 0.3, 0.6, 0.2158], ["Si", 0.4, 0.3, 0.2158], ["Si", 0.5, 1.0, 0.2158], ["Si", 0.6, 0.7, 0.2158], ["Si", 0.7, 0.4, 0.2158], ["Si", 0.8, 0.1, 0.2158], ["Si", 0.9, 0.8, 0.2158], ["Si", 1.0, 0.5, 0.2158], ["C", 0.15, 0.05, 0.1799], ["C", 0.45, 0.15, 0.1799], ["C", 0.35, 0.45, 0.1799], ["C", 0.65, 0.55, 0.1799], ["C", 0.55, 0.85, 0.1799], ["C", 0.85, 0.95, 0.1799], ["C", 0.75, 0.25, 0.1799], ["C", 0.05, 0.35, 0.1799], ["C", 0.95, 0.65, 0.1799], ["C", 0.25, 0.75, 0.1799], ["Si", 0.0, 0.0, 0.1439], ["Si", 0.3, 0.1, 0.1439], ["Si", 0.2, 0.4, 0.1439], ["Si", 0.5, 0.5, 0.1439], ["Si", 0.4, 0.8, 0.1439], ["Si", 0.7, 0.9, 0.1439], ["Si", 0.6, 0.2, 0.1439], ["Si", 0.9, 0.3, 0.1439], ["Si", 0.8, 0.6, 0.1439], ["Si", 0.1, 0.7, 0.1439], ["C", 0.25, 0.25, 0.1079], ["C", 0.35, 0.95, 0.1079], ["C", 0.45, 0.65, 0.1079], ["C", 0.55, 0.35, 0.1079], ["C", 0.65, 0.05, 0.1079], ["C", 0.75, 0.75, 0.1079], ["C", 0.85, 0.45, 0.1079], ["C", 0.95, 0.15, 0.1079], ["C", 0.05, 0.85, 0.1079], ["C", 0.15, 0.55, 0.1079], ["Si", 0.0985, 0.1975, 0.0723], ["Si", 0.1957, 0.8984, 0.0703], ["Si", 0.2994, 0.5998, 0.073], ["Si", 0.401, 0.2996, 0.0724], ["Si", 0.5028, 0.0015, 0.0707], ["Si", 0.5994, 0.703, 0.0731], ["Si", 0.6972, 0.4036, 0.0737], ["Si", 0.7958, 0.1012, 0.07], ["Si", 0.9022, 0.8033, 0.0698], ["Si", 0.0021, 0.5005, 0.0738], ["C", 0.1416, 0.0495, 0.0329], ["C", 0.4525, 0.1528, 0.0343], ["C", 0.3495, 0.4502, 0.0381], ["C", 0.6484, 0.5539, 0.0386], ["C", 0.5512, 0.849, 0.0357], ["C", 0.8442, 0.9545, 0.0289], ["C", 0.744, 0.258, 0.0371], ["C", 0.0507, 0.3502, 0.039], ["C", 0.9571, 0.6476, 0.0371], ["C", 0.2491, 0.7456, 0.0361], ["Si", 0.9857, 0.0316, 0.9923], ["Si", 0.2997, 0.0972, 0.001], ["Si", 0.2041, 0.3868, 0.0035], ["Si", 0.4945, 0.5156, 0.0034], ["Si", 0.3979, 0.8023, 0.0016], ["Si", 0.6956, 0.8694, 0.9942], ["Si", 0.5935, 0.2326, 0.9979], ["Si", 0.8941, 0.3206, 0.0058], ["Si", 0.8038, 0.5945, 0.0054], ["Si", 0.1115, 0.6705, 0.9993], ["O", 0.7557, 0.2486, 0.4543], ["O", 0.0974, 0.9851, 0.5617], ["Ti", 0.4397, 0.4265, 0.8461], ["Ti", 0.8126, 0.4144, 0.5828], ["O", 0.8807, 0.4028, 0.5261], ["Ti", 0.1012, 0.665, 0.7278], ["O", 0.2494, 0.2441, 0.9761], ["O", 0.928, 0.5965, 0.747], ["O", 0.2949, 0.5114, 0.6294], ["O", 0.6605, 0.9141, 0.7517], ["O", 0.2023, 0.7975, 0.6208], ["O", 0.9375, 0.2833, 0.6596], ["O", 0.3379, 0.0354, 0.8165], ["O", 0.9317, 0.6555, 0.4568], ["Ti", 0.7314, 0.4463, 0.8591], ["O", 0.1453, 0.651, 0.7901], ["O", 0.8148, 0.9367, 0.4557], ["O", 0.0938, 0.0387, 0.6511], ["O", 0.089, 0.7687, 0.9585], ["O", 0.8495, 0.4571, 0.9783], ["O", 0.3155, 0.2969, 0.8589], ["Ti", 0.2658, 0.1065, 0.8644], ["O", 0.1688, 0.939, 0.8794], ["Ti", 0.9866, 0.2386, 0.8005], ["Ti", 0.4981, 0.9728, 0.7943], ["O", 0.0005, 0.4717, 0.5922], ["O", 0.0768, 0.5458, 0.6776], ["O", 0.8327, 0.9808, 0.6079], ["Ti", 0.0639, 0.448, 0.5309], ["O", 0.0389, 0.663, 0.8688], ["Ti", 0.0448, 0.8269, 0.902], ["O", 0.8516, 0.8416, 0.89], ["O", 0.6935, 0.7732, 0.6703], ["O", 0.9118, 0.8331, 0.8024], ["O", 0.7904, 0.5156, 0.6521], ["Ti", 0.3965, 0.8552, 0.6247], ["Ti", 0.7695, 0.678, 0.6252], ["O", 0.3992, 0.4525, 0.783], ["O", 0.6509, 0.112, 0.6735], ["O", 0.2535, 0.7581, 0.4561], ["Ti", 0.577, 0.7808, 0.7175], ["O", 0.8413, 0.3435, 0.8979], ["Ti", 0.6733, 0.0869, 0.6169], ["Ti", 0.9101, 0.1744, 0.9036], ["O", 0.2853, 0.6015, 0.7239], ["O", 0.5387, 0.3785, 0.9768], ["Ti", 0.9874, 0.9623, 0.7617], ["O", 0.1435, 0.5397, 0.4774], ["Ti", 0.5667, 0.4272, 0.7489], ["O", 0.273, 0.0588, 0.4821], ["O", 0.5053, 0.0, 0.6047], ["O", 0.0117, 0.3118, 0.7436], ["Ti", 0.0168, 0.9261, 0.6122], ["Ti", 0.5983, 0.039, 0.9073], ["Ti", 0.9682, 0.6083, 0.817], ["O", 0.5425, 0.1389, 0.7694], ["Ti", 0.295, 0.4431, 0.6857], ["O", 0.6171, 0.9032, 0.9482], ["Ti", 0.1257, 0.6162, 0.6141], ["O", 0.5406, 0.8474, 0.4551], ["O", 0.7645, 0.7258, 0.9763], ["O", 0.5963, 0.9229, 0.8457], ["O", 0.9339, 0.4244, 0.8209], ["O", 0.5769, 0.4643, 0.8894], ["O", 0.0852, 0.8465, 0.7254], ["O", 0.1896, 0.5925, 0.5577], ["O", 0.0106, 0.0652, 0.479], ["O", 0.6221, 0.3826, 0.8142], ["Sn", 0.4119, 0.5333, 0.5685], ["O", 0.9411, 0.195, 0.9741], ["O", 0.367, 0.4458, 0.4552], ["O", 0.6462, 0.1543, 0.9553], ["O", 0.4206, 0.0827, 0.9], ["O", 0.4742, 0.7166, 0.5974], ["O", 0.0457, 0.332, 0.4544], ["O", 0.9878, 0.9949, 0.9403], ["O", 0.9516, 0.7336, 0.6174], ["O", 0.1031, 0.0918, 0.7784], ["O", 0.1538, 0.2873, 0.5365], ["O", 0.8433, 0.1272, 0.7923], ["Ti", 0.7661, 0.8237, 0.8409], ["Ti", 0.3376, 0.6383, 0.7888], ["O", 0.6056, 0.6034, 0.741], ["O", 0.1567, 0.5227, 0.9761], ["O", 0.7176, 0.5769, 0.576], ["O", 0.6484, 0.5499, 0.4551], ["Ti", 0.1366, 0.1061, 0.5194], ["Sn", 0.8966, 0.4387, 0.7033], ["Sn", 0.7166, 0.123, 0.7349], ["O", 0.4315, 0.7992, 0.7729], ["O", 0.7322, 0.3367, 0.731], ["O", 0.2163, 0.2769, 0.6874], ["O", 0.05, 0.1826, 0.8617], ["Ti", 0.0544, 0.1806, 0.6887], ["O", 0.37, 0.6045, 0.8462], ["O", 0.3446, 0.9482, 0.9777], ["O", 0.9051, 0.0522, 0.7148], ["O", 0.4692, 0.3953, 0.6985], ["O", 0.7093, 0.2591, 0.5917], ["O", 0.4828, 0.1606, 0.4557], ["O", 0.7637, 0.0937, 0.8808], ["O", 0.77, 0.6316, 0.8384], ["O", 0.434, 0.8381, 0.6831], ["O", 0.4459, 0.6565, 0.9766]]}, "structure_after_r2scan": {"lattice_angstrom": [[8.708, 4.354, 0.0], [-4.354, 8.708, 0.0], [0.0, 0.0, 30.259]], "sites_fractional": [["Si", 0.9553, 0.9985, 0.4385], ["Si", 0.3368, 0.1036, 0.4334], ["Si", 0.2052, 0.4019, 0.437], ["Si", 0.508, 0.4983, 0.4294], ["Si", 0.3923, 0.7987, 0.4296], ["Si", 0.6788, 0.8928, 0.4284], ["Si", 0.6157, 0.2035, 0.4276], ["Si", 0.9023, 0.2949, 0.4298], ["Si", 0.7997, 0.6001, 0.4298], ["Si", 0.1158, 0.6422, 0.4481], ["C", 0.2562, 0.2468, 0.3996], ["C", 0.3527, 0.9517, 0.3952], ["C", 0.4485, 0.6487, 0.3955], ["C", 0.5578, 0.3513, 0.3937], ["C", 0.649, 0.0477, 0.3934], ["C", 0.7444, 0.7467, 0.3945], ["C", 0.8533, 0.4488, 0.3956], ["C", 0.9462, 0.1402, 0.3944], ["C", 0.0356, 0.8821, 0.3952], ["C", 0.1519, 0.5463, 0.3963], ["Si", 0.1039, 0.1972, 0.362], ["Si", 0.2008, 0.9041, 0.3611], ["Si", 0.2988, 0.5987, 0.3603], ["Si", 0.4019, 0.3002, 0.3605], ["Si", 0.4995, 0.0001, 0.3583], ["Si", 0.5966, 0.6982, 0.3589], ["Si", 0.7036, 0.4012, 0.3588], ["Si", 0.7979, 0.097, 0.3583], ["Si", 0.8947, 0.7997, 0.36], ["Si", 0.0029, 0.4998, 0.3604], ["C", 0.15, 0.05, 0.3238], ["C", 0.45, 0.15, 0.3238], ["C", 0.35, 0.45, 0.3238], ["C", 0.65, 0.55, 0.3238], ["C", 0.55, 0.85, 0.3238], ["C", 0.85, 0.95, 0.3238], ["C", 0.75, 0.25, 0.3238], ["C", 0.05, 0.35, 0.3238], ["C", 0.95, 0.65, 0.3238], ["C", 0.25, 0.75, 0.3238], ["Si", 0.0, 0.0, 0.2878], ["Si", 0.3, 0.1, 0.2878], ["Si", 0.2, 0.4, 0.2878], ["Si", 0.5, 0.5, 0.2878], ["Si", 0.4, 0.8, 0.2878], ["Si", 0.7, 0.9, 0.2878], ["Si", 0.6, 0.2, 0.2878], ["Si", 0.9, 0.3, 0.2878], ["Si", 0.8, 0.6, 0.2878], ["Si", 0.1, 0.7, 0.2878], ["C", 0.25, 0.25, 0.2518], ["C", 0.35, 0.95, 0.2518], ["C", 0.45, 0.65, 0.2518], ["C", 0.55, 0.35, 0.2518], ["C", 0.65, 0.05, 0.2518], ["C", 0.75, 0.75, 0.2518], ["C", 0.85, 0.45, 0.2518], ["C", 0.95, 0.15, 0.2518], ["C", 0.05, 0.85, 0.2518], ["C", 0.15, 0.55, 0.2518], ["Si", 0.1, 0.2, 0.2158], ["Si", 0.2, 0.9, 0.2158], ["Si", 0.3, 0.6, 0.2158], ["Si", 0.4, 0.3, 0.2158], ["Si", 0.5, 1.0, 0.2158], ["Si", 0.6, 0.7, 0.2158], ["Si", 0.7, 0.4, 0.2158], ["Si", 0.8, 0.1, 0.2158], ["Si", 0.9, 0.8, 0.2158], ["Si", 1.0, 0.5, 0.2158], ["C", 0.15, 0.05, 0.1799], ["C", 0.45, 0.15, 0.1799], ["C", 0.35, 0.45, 0.1799], ["C", 0.65, 0.55, 0.1799], ["C", 0.55, 0.85, 0.1799], ["C", 0.85, 0.95, 0.1799], ["C", 0.75, 0.25, 0.1799], ["C", 0.05, 0.35, 0.1799], ["C", 0.95, 0.65, 0.1799], ["C", 0.25, 0.75, 0.1799], ["Si", 0.0, 0.0, 0.1439], ["Si", 0.3, 0.1, 0.1439], ["Si", 0.2, 0.4, 0.1439], ["Si", 0.5, 0.5, 0.1439], ["Si", 0.4, 0.8, 0.1439], ["Si", 0.7, 0.9, 0.1439], ["Si", 0.6, 0.2, 0.1439], ["Si", 0.9, 0.3, 0.1439], ["Si", 0.8, 0.6, 0.1439], ["Si", 0.1, 0.7, 0.1439], ["C", 0.25, 0.25, 0.1079], ["C", 0.35, 0.95, 0.1079], ["C", 0.45, 0.65, 0.1079], ["C", 0.55, 0.35, 0.1079], ["C", 0.65, 0.05, 0.1079], ["C", 0.75, 0.75, 0.1079], ["C", 0.85, 0.45, 0.1079], ["C", 0.95, 0.15, 0.1079], ["C", 0.05, 0.85, 0.1079], ["C", 0.15, 0.55, 0.1079], ["Si", 0.0991, 0.1973, 0.0723], ["Si", 0.1968, 0.8982, 0.0705], ["Si", 0.2997, 0.5996, 0.0729], ["Si", 0.4013, 0.2997, 0.0722], ["Si", 0.5032, 0.0014, 0.0705], ["Si", 0.5999, 0.7027, 0.0728], ["Si", 0.6972, 0.4028, 0.0735], ["Si", 0.797, 0.1003, 0.0697], ["Si", 0.9028, 0.8018, 0.0697], ["Si", 0.0025, 0.4992, 0.0737], ["C", 0.1445, 0.0493, 0.0336], ["C", 0.4531, 0.153, 0.0344], ["C", 0.3495, 0.4502, 0.0382], ["C", 0.6486, 0.553, 0.0388], ["C", 0.5531, 0.8494, 0.0353], ["C", 0.8483, 0.9525, 0.0286], ["C", 0.744, 0.2569, 0.0373], ["C", 0.0509, 0.349, 0.0388], ["C", 0.9573, 0.6458, 0.0374], ["C", 0.2499, 0.7457, 0.0363], ["Si", 0.9942, 0.0285, 0.993], ["Si", 0.3012, 0.0974, 0.0011], ["Si", 0.2043, 0.3871, 0.0035], ["Si", 0.4949, 0.515, 0.0036], ["Si", 0.3988, 0.8021, 0.0017], ["Si", 0.7008, 0.868, 0.9946], ["Si", 0.5936, 0.2325, 0.9981], ["Si", 0.8938, 0.3177, 0.006], ["Si", 0.8044, 0.5921, 0.0057], ["Si", 0.1116, 0.6698, 0.0003], ["O", 0.7577, 0.2472, 0.4544], ["O", 0.1457, 0.9578, 0.5596], ["Ti", 0.4955, 0.4051, 0.8455], ["Ti", 0.8772, 0.3852, 0.5969], ["O", 0.9445, 0.3617, 0.539], ["Ti", 0.1681, 0.6577, 0.7308], ["O", 0.2495, 0.2441, 0.9764], ["O", 0.9918, 0.591, 0.7483], ["O", 0.3668, 0.4988, 0.634], ["O", 0.7354, 0.8904, 0.7585], ["O", 0.2706, 0.7822, 0.624], ["O", 0.9888, 0.2729, 0.6593], ["O", 0.3905, 0.9981, 0.8145], ["O", 0.9453, 0.6605, 0.4541], ["Ti", 0.7846, 0.442, 0.8609], ["O", 0.2061, 0.6392, 0.7931], ["O", 0.8113, 0.9352, 0.4577], ["O", 0.149, 0.0271, 0.6497], ["O", 0.0866, 0.7706, 0.9603], ["O", 0.8487, 0.4542, 0.9789], ["O", 0.3637, 0.2775, 0.851], ["Ti", 0.299, 0.0904, 0.8571], ["O", 0.2004, 0.9324, 0.8774], ["Ti", 0.0424, 0.2351, 0.8047], ["Ti", 0.5528, 0.9572, 0.7937], ["O", 0.0715, 0.4537, 0.6005], ["O", 0.1432, 0.5332, 0.6808], ["O", 0.8919, 0.9564, 0.6083], ["Ti", 0.1202, 0.4239, 0.5418], ["O", 0.0808, 0.6595, 0.8719], ["Ti", 0.0731, 0.8288, 0.9023], ["O", 0.8898, 0.8533, 0.8844], ["O", 0.7649, 0.7597, 0.6725], ["O", 0.979, 0.8211, 0.802], ["O", 0.8569, 0.5023, 0.6569], ["Ti", 0.4645, 0.8325, 0.6289], ["Ti", 0.836, 0.6628, 0.6273], ["O", 0.4635, 0.4411, 0.7831], ["O", 0.7231, 0.0727, 0.6788], ["O", 0.2422, 0.7566, 0.454], ["Ti", 0.6517, 0.7594, 0.7211], ["O", 0.8989, 0.353, 0.9001], ["Ti", 0.7334, 0.061, 0.6216], ["Ti", 0.9477, 0.175, 0.9056], ["O", 0.347, 0.587, 0.7267], ["O", 0.5379, 0.3781, 0.9769], ["Ti", 0.0664, 0.9534, 0.7671], ["O", 0.1521, 0.5199, 0.4833], ["Ti", 0.6337, 0.4066, 0.7506], ["O", 0.2724, 0.0388, 0.4778], ["O", 0.566, 0.98, 0.6085], ["O", 0.0763, 0.2944, 0.7449], ["Ti", 0.0742, 0.9066, 0.6129], ["Ti", 0.6251, 0.0398, 0.9067], ["Ti", 0.0248, 0.6049, 0.8187], ["O", 0.6036, 0.1224, 0.7687], ["Ti", 0.3577, 0.4254, 0.6896], ["O", 0.6353, 0.9043, 0.947], ["Ti", 0.1982, 0.6006, 0.6186], ["O", 0.5373, 0.8461, 0.4551], ["O", 0.767, 0.7232, 0.9765], ["O", 0.6477, 0.9191, 0.8457], ["O", 0.9882, 0.4199, 0.821], ["O", 0.6283, 0.4466, 0.8903], ["O", 0.1679, 0.8424, 0.7305], ["O", 0.2594, 0.5689, 0.5614], ["O", 0.0098, 0.0646, 0.4833], ["O", 0.6823, 0.3676, 0.815], ["Sn", 0.4825, 0.5122, 0.5733], ["O", 0.939, 0.1889, 0.9752], ["O", 0.3703, 0.4423, 0.4547], ["O", 0.6459, 0.1559, 0.9553], ["O", 0.4465, 0.0682, 0.8957], ["O", 0.5452, 0.6962, 0.6002], ["O", 0.0508, 0.3252, 0.4519], ["O", 0.0221, 0.0024, 0.9405], ["O", 0.0193, 0.7149, 0.6193], ["O", 0.1698, 0.0872, 0.7909], ["O", 0.2114, 0.2627, 0.5371], ["O", 0.9045, 0.1153, 0.7965], ["Ti", 0.812, 0.8193, 0.8342], ["Ti", 0.3999, 0.623, 0.7914], ["O", 0.6824, 0.5801, 0.7403], ["O", 0.1573, 0.5233, 0.9764], ["O", 0.7852, 0.546, 0.5816], ["O", 0.6539, 0.55, 0.455], ["Ti", 0.1554, 0.0909, 0.52], ["Sn", 0.963, 0.4268, 0.7081], ["Sn", 0.7863, 0.1027, 0.7397], ["O", 0.5073, 0.7722, 0.7746], ["O", 0.7979, 0.3159, 0.7322], ["O", 0.2737, 0.2604, 0.6865], ["O", 0.0931, 0.1832, 0.865], ["Ti", 0.1105, 0.169, 0.6873], ["O", 0.4256, 0.5825, 0.8485], ["O", 0.3476, 0.9486, 0.9778], ["O", 0.9816, 0.04, 0.7197], ["O", 0.5303, 0.3737, 0.701], ["O", 0.7617, 0.2378, 0.6006], ["O", 0.4818, 0.159, 0.4556], ["O", 0.7923, 0.1119, 0.8841], ["O", 0.8203, 0.6278, 0.837], ["O", 0.5058, 0.8138, 0.6867], ["O", 0.4471, 0.6563, 0.9769]]}, "definitions": "The barrier for holes is the channel's valence edge less the insulator's, and that for electrons is the insulator's conduction edge less the channel's. By our own rule, the glass's valence edge passes over one filled level for every 20 anions, which in oxides usually puts it 0.2 to 0.7 eV under the highest, and with nitrogen can put it further. Its conduction edge passes over up to as many empty levels that are spread over fewer than ten atoms.", "run_times": ["r²SCAN and HSE06 on the channel's crystal in our DFT code (8 atoms): 9 s on 16 vCPUs (AMD EPYC).", "melt, quench and vibrations of the glass with PET-MAD, 6 runs (105 atoms): 926 to 996 s each on 4 vCPUs (Intel Xeon).", "r²SCAN relaxation of the glass in our DFT code, 6 runs (105 atoms): 192 to 433 s each on 16 vCPUs (AMD EPYC).", "levels of the glass in our DFT code, once with HSE06 and twice with dielectric-dependent PBE0, 6 runs (105 atoms): 382 to 717 s each on 16 vCPUs (AMD EPYC, Intel Xeon).", "melt and quench of the insulator on the channel with PET-MAD, 10 runs (234 atoms): 547 to 1,617 s each on 16 vCPUs (AMD EPYC, Intel Xeon).", "r²SCAN relaxation of the stack in our DFT code, 10 runs (234 atoms): 91 to 349 s each on 16 vCPUs (AMD EPYC, Intel Xeon)."]}